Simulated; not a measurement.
{"formula": "Cs3Ag2AcF9", "space_group": "P-3m1", "property": "orbital make-up of the electronic states", "method": {"name": "r²SCAN, with Löwdin's projections of the states", "program": "our DFT code", "known_error": "In our tests on 61 crystals, our DFT code and VASP agreed within 0.05 eV on a centre and 1 point on a share nine times in ten, but another choice of orbitals often changes a share by 10 to 60% of itself, and typically moves a centre by 0.1 eV, or by 0.3 for an early metal's d and 0.7 for a metal's p."}, "notes": ["Our DFT code projects the states on free atoms' orbitals, made orthogonal by Löwdin's method, and our own script averages over energy, so counts and shares are approximate.", "A shell's centre is the mean energy of the middle 80% of its filled states, over all its element's atoms, and its marks are the means around their 10% and 90% points. Its count includes its share of the bonds, so a formally empty shell has one too.", "What a shell has below the lowest energy that is counted, as in the 2s bands of N, O and F, is left out, so its count can be short.", "Energies are from the Fermi level, and states are counted down to −12 eV, or −17 for Cs 5p. A shell may have gaps between its marks, so its centre is a mean and needn't be a level. Weight in a distant band can pull a mark far out, and the centre too.", "Densities of states are of both spins, and are converged to about 5%, except beside narrow peaks and in dips. Those at the Fermi level are averaged over about 0.1 eV, so beside a steep edge they take in its tail.", "The empty d shell of Cs isn't projected on, though those of Ca, Sr and Ba are. So the other atoms' figures take in part of that weight, and can read up to about a fifth higher than they would beside one of those three.", "The rest of the states lies in shells that aren't named, such as most elements' outer s, or in no orbital, as between the atoms. Most metals' empty p shells aren't projected on, so their neighbours' counts and shares take in part of that weight.", "The d shell of Ac is wide enough to take in part of the neighbours' states, so its weight in the filled states and at the Fermi level can be too high.", "The f shell of Ac is empty in the free atom, so its count is mixed in from other states, and its weight in the filled states and at the Fermi level depends much on the projection.", "These states are calculated without spin–orbit coupling, which would split Cs 5p.", "The remaining notes are on the crystal's structure and ground state.", "Without a U, r²SCAN can turn an insulating oxide or halide with moments into a metal.", "r²SCAN can give a metal moments that are too large, or that the real one lacks, and can choose the wrong order."], "caution": "The crystal's structure or ground state is in some doubt; see the notes after the results.", "values": {"filled_shells": {"Cs 5p": {"electrons_per_atom": 5.9, "centre_eV": -7.5, "lower_mark_eV": -7.7, "upper_mark_eV": -6.6}, "Ag 4d": {"electrons_per_atom": 9.6, "centre_eV": -2.2, "lower_mark_eV": -4.5, "upper_mark_eV": -0.8}, "Ac 6d": {"electrons_per_atom": 0.9, "centre_eV": -4.64, "lower_mark_eV": -7.2, "upper_mark_eV": -3.3}, "Ac 5f": {"electrons_per_atom": 0.5, "centre_eV": -4.01, "lower_mark_eV": -6.3, "upper_mark_eV": -2.8}, "F 2p": {"electrons_per_atom": 5.6, "centre_eV": -3.83, "lower_mark_eV": -5.0, "upper_mark_eV": -2.6}}, "states_at_the_fermi_level_per_eV_per_atom": 0.22, "mean_states_per_eV_per_atom_in_ranges_from_the_fermi_level": {"−1.5 to 0 eV": 0.26, "−0.3 to 0 eV": 0.11, "0 to 0.3 eV": 0.22, "0 to 1.5 eV": 0.044}, "shares_at_the_fermi_level_percent": {"Ag 4d": 63, "F 2p": 35, "the rest": 2}, "states_at_the_fermi_level_per_eV_per_atom_of_its_element": {"Ag 4d": 1.03, "Ac 6d": 0.016, "Ac 5f": 0.009, "F 2p": 0.13}}, "structure": {"cell": {"a": 6.501, "c": 8.369}, "sites": [["Cs", "1a", 0, 0, 0], ["Cs", "2d", "1/3", "2/3", 0.2824], ["Ag", "2d", "1/3", "2/3", 0.8458], ["Ac", "1b", 0, 0, 0.5], ["F", "3e", 0.5, 0, 0], ["F", "6i", 0.1675, 0.8325, 0.6758]], "relaxed_in": "r²SCAN", "starting_structure": "a calculated one from the Alexandria database"}, "ground_state": {"method": "r²SCAN", "program": "our DFT code", "energy_above_hull_meV_per_atom": 72, "magnetic_order": "ferromagnetic", "kind_of_order_is_decided_in_this_method": false}, "notes_on_the_results": {"notes": ["Within 1.5 eV of the Fermi level the density of states, per eV and atom and averaged over about 0.1 eV, is highest (0.45) at −0.50 eV. It stays above half of that from −0.62 to −0.38 eV. Within 1.5 eV of the Fermi level it is lowest (0.000) at the upper end of that range.", "The remaining notes are on the crystal's structure and ground state.", "The magnetic order is undecided, since the lowest states are too close to rank with confidence.", "The Ag ions lie on a symmetry axis and, by a rough count from the net moment, may have their d level partly filled. Uniform strains that split it led to no clearly lower state, but no run started from a Jahn–Teller distortion that alternates from ion to ion. So r²SCAN could have missed a gap that needs such a distortion, or an order of the orbitals or charges.", "The ground state's Fermi level lies about 0.2 eV below a gap of about 3.2 eV, with 1 hole between them for every 15 atoms."]}, "run_times": {"this_property": ["Our DFT code, r²SCAN single point with density of states (15 atoms, 245 k-points, 1,152-point k-mesh for the density of states, spin-polarised): 39 s on 16 vCPUs (AMD EPYC)."]}}